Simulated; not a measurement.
{"formula": "BiBr", "space_group": "C2/m", "property": "large polarons", "method": {"name": "r²SCAN+rVV10, by Fröhlich's model and Feynman's solution of it, from the band masses, the Born charges and the vibrations at Γ, with the response to a field in r²SCAN", "program": "dft", "known_error": "In our tests on six simple semiconductors and halides, the electrons' coupling lay within 20% of the value that follows from measurements in five (listed by Devreese, arXiv:cond-mat/0004497) and was half of it in CuCl (whose measured phonon we took from memory), and holes, edges of d or f bands and compounds of Pb, Bi or Po weren't tested."}, "notes": ["Spin–orbit coupling is left out. Where an edge is made of the levels of Bi or Br, other than s levels, it can change that carrier's mass severalfold, and the other values change with the mass.", "Masses are in electron masses, at the polar phonons' energy from each band edge, and α is the Fröhlich coupling. The model leaves out short-range forces, which can trap a carrier whatever its α.", "Here k is in the reciprocal vectors of the cell that is given.", "The remaining notes are on the crystal's structure and ground state.", "Without spin–orbit coupling, the gap in r²SCAN+rVV10 of a compound of Pb, Bi or Po can be far wider than the real one, as it is in PbTe and Bi₂Te₃.", "With spin–orbit coupling a gap in r²SCAN+rVV10 is usually too narrow, so it needn't be nearer the real one than the gap without."], "caution": "Some of these results are doubtful; see the notes after them.", "structure": {"cell": {"a": 13.512, "b": 4.234, "c": 20.27, "beta": 107.04}, "sites": [["Bi", "4i", 0.0757, 0, 0.3469], ["Bi", "4i", 0.17, 0, 0.9972], ["Bi", "4i", 0.1725, 0, 0.5031], ["Bi", "4i", 0.2074, 0, 0.1528], ["Br", "4i", 0.1364, 0, 0.8145], ["Br", "4i", 0.2972, 0, 0.6858], ["Br", "4i", 0.4443, 0, 0.3736], ["Br", "4i", 0.4486, 0, 0.8817]], "relaxed_in": "r²SCAN+rVV10", "starting_structure": "a measured one from the Crystallography Open Database"}, "values": {"electron_frohlich_coupling": 0.991, "electron_polaron_binding_meV": 13, "electron_polaron_mass_m_e": 0.26, "hole_frohlich_coupling": 1.54, "hole_polaron_binding_meV": 21, "hole_polaron_mass_m_e": 0.69, "mean_longitudinal_polar_phonon_meV": 13}, "ground_state": {"method": "r²SCAN+rVV10", "program": "dft", "energy_above_hull_meV_per_atom": 13, "magnetic_order": "none"}, "notes_on_the_results": {"notes": ["ε∞ is 7.90 and ε₀ is 19.1, and 1/ε∞ − 1/ε₀, as a mean over directions, is 0.0642. The longitudinal polar modes that screen most lie between 10 and 19 meV.", "Electrons, at the zone-boundary point k = (1, 0, 0): the conductivity mass is 0.21, and α uses ⟨√m⟩² = 0.24. Summed over the polar modes, α is 0.99, and with a mean phonon of 13 meV the length √(ħ/2mω) is 34.8 Å. The polaron is bound by 13.1 meV, and its mass is 0.26. With the band's anisotropy, the coupling is taken to add to the polaron's mass as α = 1.23 would in a round band. By direction and band, the masses run from about 0.12 to 0.76 or more, so one mass stands for them only roughly.", "Holes, at the zone-boundary point k = (1, 0, 0): the conductivity mass is 0.48, and α uses ⟨√m⟩² = 0.54. Summed over the polar modes, α is 1.54, and with a mean phonon of 13 meV the length √(ħ/2mω) is 23.0 Å. The polaron is bound by 20.9 meV, and its mass is 0.69. With the band's anisotropy, the coupling is taken to add to the polaron's mass as α = 1.86 would in a round band. By direction and band, the masses run from about 0.23 to 1.3 or more, so one mass stands for them only roughly.", "The lowest vibration at Γ, at 9 cm⁻¹, is too near zero to tell whether the crystal would distort.", "With so narrow a calculated gap, ε∞ and a light band's mass can be far off, and the polarons' values with them.", "Spin–orbit coupling closes the gap in r²SCAN+rVV10, so these values, which leave it out, may be far off."]}, "run_times": {"this_property": ["r²SCAN+rVV10 finite-difference Γ-point phonons with their ground state (16 atoms, 90 k-points): 11 min on 16 vCPUs (Intel Xeon).", "r²SCAN DFPT permittivity and Born charges with their ground state (16 atoms, 90 k-points, 375-point k-mesh for the density and further k-points of its own for the field's response): 12 min on 16 vCPUs (AMD EPYC).", "r²SCAN+rVV10 single point with band energies (16 atoms, 24 k-points, bands at 105 k-points): 47 s on 16 vCPUs (Intel Xeon).", "Together these used 6.4 vCPU-hours."]}}